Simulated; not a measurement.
{"formula": "AgSbS", "space_group": "Pnma", "property": "effective masses", "method": {"name": "r²SCAN+rVV10 without spin–orbit coupling or phonons, as the bare bands' conductivity masses, averaged over each edge's carriers at 300 K", "program": "The DFT code and BoltzTraP2 26.3.1"}, "notes": ["A carrier's mass is the harmonic mean over directions.", "The distance to the next band is the least at one k-point, among the states within 0.1 eV of the edge.", "Spin–orbit coupling on its heavy atoms can change the masses markedly.", "Coordinates of k are in the reciprocal axes of the conventional cell.", "The remaining notes are on the crystal's structure and ground state.", "The ground state's two gaps alone don't show whether spin–orbit coupling has inverted the bands.", "r²SCAN+rVV10 puts Cu's and Ag's filled d levels too high, so such a compound's gap is typically 0.6 to 1.1 eV too narrow, and can close."], "caution": "Some of these results are doubtful; see the notes after them.", "values": {"electron_mass_mₑ": 0.44, "electron_masses_by_direction_mₑ": {"along b": 0.21, "along c": 0.58, "along a": 2.5}, "electron_density_of_states_mass_mₑ": 1.7, "effective_density_of_conduction_states_at_300_K_per_cm3": 5.8e+19, "conduction_bottom_at": "zone-boundary point k = (0.5, 0, 0.5)", "distance_to_the_next_conduction_band_eV": 0.0, "hole_mass_mₑ": 0.35, "hole_masses_by_direction_mₑ": {"along b": 0.16, "along c": 0.59, "along a": 1.2}, "hole_density_of_states_mass_mₑ": 0.45, "effective_density_of_valence_states_at_300_K_per_cm3": 7.6e+18, "valence_top_at": "Γ", "distance_to_the_next_valence_band_eV": 0.12}, "structure": {"cell": {"a": 12.355, "b": 4.202, "c": 6.148}, "sites": [["Ag", "4c", 0.1781, 0.25, 0.0321], ["Sb", "4c", 0.0154, 0.25, 0.3434], ["S", "4c", 0.3327, 0.25, 0.3034]], "relaxed_in": "r²SCAN+rVV10", "starting_structure": "a calculated one from the Alexandria database"}, "ground_state": {"method": "r²SCAN+rVV10", "program": "dft", "energy_above_hull_meV_per_atom": 72, "magnetic_order": "none"}, "notes_on_the_results": {"notes": ["Two bands meet at the conduction bottom.", "The gap of these bands, 0.26 eV, is well under HSE06's with spin–orbit coupling, 0.70, so a light band's mass is probably too light."], "on_the_method": {"known_error": "These bands' gap is far from HSE06's, which our tests don't cover, and a light band's mass can then be off by a factor of two or more."}}, "run_times": {"this_property": ["r²SCAN+rVV10 single point with band energies, 6 runs (12 atoms, 72 k-points): from 8 s (bands at 42 k-points) to 39 s (bands at 246 k-points) on 16 vCPUs, summing to 2.1 min.", "r²SCAN+rVV10 single point with band energies (12 atoms, 72 k-points, bands at 1 k-point): 15 s on 4 vCPUs (AMD EPYC).", "BoltzTraP2, band interpolation and Boltzmann transport (12 atoms, 5 bands, 641 irreducible k-points): 26 s on 4 vCPUs (AMD EPYC).", "Together these used 37 vCPU-minutes."]}}